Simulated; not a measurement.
{"formula": "CsGdHgSe3", "space_group": "Cmcm", "property": "dielectric response", "method": {"name": "r²SCAN+rVV10 finite displacements for the vibrations and the Born charges, by forces and Berry phases, and PBEsol perturbation theory for the electronic permittivity, at 0 K, in its magnetic order and averaged over that order's domains", "program": "dft", "known_error": "In our tests on magnetic insulators, nearly all with a U, PBEsol's electronic permittivity on its own structures was typically 17% above the measured one (17 crystals, whose mean errors ran from 5 to 40%), and in CrN, where it stood in as it does here, both permittivities were about 35% above those of one measured film."}, "notes": ["The indices and the reflectance, at normal incidence, hold well below the gap and above the vibrations, and the polarisability is by Clausius and Mossotti's relation. A single permittivity is a mean over directions, and the single index and the reflectance follow from the mean electronic permittivity. The principal indices are listed lowest first, and the birefringence is their spread.", "Tensors have x along a and y in the plane of a and b, and a Born tensor is that of the atom at its site's listed position, with a row for each direction of the field. An element's sites are numbered in the structure's order.", "The listed frequencies are harmonic, at Γ and transverse, with each degenerate set given once. Stability away from Γ wasn't calculated.", "The values leave out spin–orbit coupling.", "The remaining notes are on the crystal's structure and ground state.", "The gap in r²SCAN+rVV10 is typically 20 to 30% too narrow, by our tests.", "r²SCAN+rVV10 can choose the wrong magnetic order, or give one to a crystal that really has none."], "caution": "Some of these results are doubtful; see the notes after them.", "structure": {"cell": {"a": 4.27, "b": 15.812, "c": 11.096}, "sites": [["Cs", "4c", 0, 0.2564, 0.25], ["Gd", "4a", 0, 0, 0], ["Hg", "4c", 0, 0.5479, 0.25], ["Se", "4c", 0, 0.9395, 0.25], ["Se", "8f", 0, 0.3768, 0.5421]], "relaxed_in": "r²SCAN+rVV10", "starting_structure": "a measured one from the Crystallography Open Database"}, "values": {"static_permittivity": 13.3, "electronic_permittivity": 6.51, "ionic_permittivity": 6.82, "refractive_index": 2.55, "principal_refractive_indices": [2.21, 2.673, 2.74], "birefringence": 0.53, "reflectance_below_the_gap": 0.191, "electronic_polarisability_Å3_per_formula_unit": 29.0, "static_permittivity_tensor": [[16.0, 0, 0], [0, 8.12, 0], [0, 0, 15.9]], "electronic_permittivity_tensor": [[7.14, 0, 0], [0, 4.88, 0], [0, 0, 7.51]], "born_charges_e": [{"site": "Cs", "mean": 1.42, "tensor": [[1.09, 0, 0], [0, 1.89, 0], [0, 0, 1.29]]}, {"site": "Gd", "mean": 3.55, "tensor": [[4.46, 0, 0], [0, 1.65, 0.41], [0, 0.67, 4.54]]}, {"site": "Hg", "mean": 1.72, "tensor": [[2.12, 0, 0], [0, 0.99, 0], [0, 0, 2.06]]}, {"site": "Se1", "mean": -2.41, "tensor": [[-2.55, 0, 0], [0, -1.3, 0], [0, 0, -3.39]]}, {"site": "Se2", "mean": -2.14, "tensor": [[-2.56, 0, 0], [0, -1.61, -0.01], [0, 0.18, -2.25]]}], "infrared_active_frequencies_cm-1": [37, 44, 46, 53, 55, 74, 75, 100, 115, 123, 136, 144, 154, 162, 186, 196], "permittivity_that_each_adds": [0.05, 0.32, 0.23, 0.04, 0.21, 0.21, 0.55, 0.0, 2.45, 2.17, 0.12, 0.12, 0.07, 0.11, 0.11, 0.04], "other_optical_frequencies_cm-1": [34, 34, 44, 49, 51, 60, 70, 112, 113, 115, 128, 136, 140, 144, 165, 179, 193], "highest_polar_longitudinal_frequency_cm-1": 200}, "ground_state": {"method": "r²SCAN+rVV10", "program": "dft", "energy_above_hull_meV_per_atom": 0, "magnetic_order": "antiferromagnetic"}, "notes_on_the_results": {"notes": ["Those differ slightly, which adds to the error of any difference between the runs, and can by itself fail a check.", "Perturbation theory here doesn't take r²SCAN with spin, so the electronic permittivity is PBEsol's, on the same structure. HSE06 gave no electronic permittivity. The response to a field didn't converge with the k-points of our usual mesh, and no finer one was run. So PBEsol stood in for HSE06. In our tests PBEsol+U's value was 8 to 34% above HSE06's in seven magnets, and 81% in one with a narrow gap, so it doesn't compare well with another crystal's in HSE06.", "Of the 6.82 that the ions add to the mean permittivity, 2.45 comes from the vibration at 115 cm⁻¹ (kinetic energy 52% Se and 47% Gd), 2.17 from that at 123 cm⁻¹ (58% Se and 34% Gd) and 0.55 from that at 75 cm⁻¹ (80% Cs and 11% Hg). The lowest vibration that adds 0.1 or more is at 44 cm⁻¹ (56% Hg, 22% Gd and 22% Se), and adds 0.32. The polar vibrations' mean frequency, weighted by what each adds and taken over inverse squares, is 89 cm⁻¹.", "The lowest optical vibration's kinetic energy is 67% Hg, 17% Cs and 16% Se, and the highest one's 69% Se and 23% Hg.", "The structure's symmetry forbids piezoelectricity.", "For comparison, the crystal was relaxed again and calculated wholly in PBEsol, without dispersion forces. Its volume there is 1.4% smaller. Its gap on the k-mesh is then 1.40 eV. That gives a mean electronic permittivity of 6.53 and a static one of 14.0, with the lowest vibration at 32 cm⁻¹. That relaxation, and any run in PBEsol with phonons or Berry phases, count in this record's times, but not in its values.", "A separate calculation in HSE06, on the structure that is given, and free to go on to a finer k-mesh, gave a mean electronic permittivity of 5.47."]}, "run_times": {"this_property": ["r²SCAN+rVV10 finite-difference Γ-point phonons with their ground state (24 atoms, 24 k-points, spin-polarised): 8.9 min on 16 vCPUs (AMD EPYC).", "r²SCAN+rVV10 single point with Berry-phase polarisation, 22 runs (24 atoms, 48 k-points, spin-polarised): 32 s to 2.3 min each on 16 vCPUs, summing to 34 min.", "HSE06 single point (24 atoms, 8 k-points, spin-polarised): 58 s on 16 vCPUs (AMD EPYC).", "HSE06 DFPT permittivity and Born charges with their ground state (24 atoms, 8 k-points, spin-polarised): 76 min on 32 vCPUs (AMD EPYC).", "PBEsol single point (24 atoms, 12 k-points, spin-polarised): 22 s on 4 vCPUs (AMD EPYC).", "PBEsol single point, 2 runs (24 atoms, 60 k-points, spin-polarised): 19 to 25 s each on 16 vCPUs (AMD EPYC).", "PBEsol single point with band energies, 4 runs (24 atoms, 60 k-points, spin-polarised): from 39 s (bands at 19 k-points) to 69 s (bands at 51 k-points) on 16 vCPUs (AMD EPYC), summing to 3.7 min.", "PBEsol DFPT permittivity and Born charges with their ground state (24 atoms, 8 k-points, spin-polarised): 6.7 min on 16 vCPUs (AMD EPYC).", "PBEsol DFPT permittivity and Born charges with their ground state (24 atoms, 36 k-points, further k-points of its own for the field's response, spin-polarised): 4.0 min on 16 vCPUs (AMD EPYC).", "PBEsol relaxation (24 atoms, 12 k-points, spin-polarised, 5 steps): 18 s on 16 vCPUs (AMD EPYC).", "PBEsol DFPT Γ-point phonons, permittivity and Born charges with their ground state (24 atoms, 36 k-points, further k-points of its own for the field's response, spin-polarised): 7.6 min on 16 vCPUs (AMD EPYC).", "Together these used 58 vCPU-hours."]}}